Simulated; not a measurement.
{"formula": "HgZnS2", "space_group": "Pmn2_1", "property": "Bader charges", "method": {"name": "r²SCAN, with Bader's analysis of the density", "program": "our DFT code", "known_error": "In our tests on over 100 crystals, our DFT code's and VASP's mean charges of an element differed by 0.01 e in the median, and by about 0.3 e at most, in perchlorates, where our DFT code's match a calculation with all the electrons."}, "notes": ["Sites are numbered by element in the order of the structure's list, and are given only where an element's atoms differ by 0.05 e or more.", "A Bader charge is not an oxidation state: in a salt it's usually smaller, and in an alloy it also counts how the atoms share the space.", "Our own script averages the atoms' charges, and gives any maximum of the density on a bond between two like atoms of a non-metal or metalloid to those atoms.", "The values leave out spin–orbit coupling."], "caution": "The crystal's structure or ground state is in some doubt; see the notes after the results.", "structure": {"cell": {"a": 3.957, "b": 7.012, "c": 6.495}, "sites": [["Hg", "2a", 0, 0.1002, 0], ["Zn", "2a", 0, 0.4212, 0.4962], ["S", "2a", 0, 0.1066, 0.6062], ["S", "2a", 0, 0.4409, 0.1331]], "relaxed_in": "r²SCAN", "starting_structure": "a calculated one from the Alexandria database"}, "values": {"mean_charges_e": {"Hg": 0.6, "Zn": 0.98, "S": -0.79}, "charges_of_unlike_sites_e": {"S1": -0.71, "S2": -0.86}, "mean_basin_volumes_Å3": {"Hg": 24.1, "Zn": 13.6, "S": 26.2}}, "ground_state": {"method": "r²SCAN", "program": "our DFT code", "energy_above_hull_meV_per_atom": 39, "magnetic_order": "none"}, "notes_on_the_results": {"notes": ["The remaining notes are on the crystal's structure and ground state.", "Another structure of this formula, one built by analogy in space group P-4m2, lies 5 meV per atom below the crystal.", "Without spin–orbit coupling, a narrow gap in r²SCAN of a compound of Sb, Te, Hg or Tl can be too wide as well as too narrow."]}, "run_times": {"this_property": ["Our DFT code, r²SCAN single point with Bader charges (8 atoms, 224 k-points): 21 s on 4 vCPUs (AMD EPYC)."]}}